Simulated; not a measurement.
{"formula": "BaPdF4", "space_group": "I4/mcm", "property": "refractive index and optical absorption", "method": {"name": "r²SCAN by independent particles, moved to HSE06's gap, without excitons, local fields, phonons or spin–orbit coupling", "program": "dft", "known_error": "In our tests on 54 crystals with direct gaps over 1.2 eV, it missed the refractive index measured below the gap by 3% on average, while Abbe numbers were about a quarter too high, and absorption near the edge was often only half the measured."}, "notes": ["If this gap lies between the filled and the empty d levels of Pd, excitations within that shell can absorb light far below it.", "The onsets share the error of HSE06's gap. We have no test on such crystals, and in our tests on nine compounds of Pd, Pt or Ir without moments, none an oxide, fluoride or chloride, HSE06 missed the measured gap by 0.3 eV on average, either way.", "Coordinates of k are in the reciprocal axes of the conventional cell.", "The remaining notes are on the crystal's structure and ground state.", "In our tests on compounds of Rh, Ir, Pd, Pt or Au with oxygen or a halogen, the gap in r²SCAN was typically 30 to 50% narrower than HSE06's, which may itself be too wide."], "caution": "Some of these results are doubtful; see the notes after them.", "values": {"refractive_index_at_long_wavelengths": 1.6, "electronic_permittivity": 2.55, "refractive_index_at_589_nm": 1.61, "refractive_index_at_589_nm_by_polarisation": {"across c": 1.6, "along c": 1.64}, "birefringence_at_long_wavelengths": 0.029, "birefringence_at_589_nm": 0.032, "abbe_number": 51, "onset_of_direct_absorption_at_1_per_μm_eV": 4.16, "onset_above_band_gap_eV": 0.37, "onset_of_direct_absorption_at_10_per_μm_eV": 7.23, "direct_absorption_at_589_nm_per_μm": 0, "efficiency_of_an_ideal_solar_cell_0.5_μm_thick_by_direct_absorption_percent": 0.0}, "structure": {"cell": {"a": 6.182, "c": 10.875}, "sites": [["Ba", "4a", 0, 0, 0.25], ["Pd", "4d", 0, 0.5, 0], ["F", "16l", 0.1611, 0.6611, 0.128]], "relaxed_in": "r²SCAN", "starting_structure": "a calculated one from the Materials Project"}, "ground_state": {"method": "r²SCAN", "program": "dft", "energy_above_hull_meV_per_atom": 0, "magnetic_order": "none"}, "notes_on_the_results": {"notes": ["Every transition is moved up by 1.90 eV, which makes the least direct gap 3.79 eV, as in HSE06. That is also its band gap, to within 0.02 eV.", "The transition across r²SCAN's least direct gap, at the zone-boundary point k = (0.5, 0.5, 0), is forbidden or nearly so: its Kane energy 2|p|²/m is under 0.01 eV. No transition at that point up to 3.0 eV higher has a mean Kane energy of 1 eV.", "Direct absorption that is under 1 per μm, but can still matter in a thick piece, begins at the least direct gap of 3.79 eV.", "The polarisations' onsets lie close together: their spread, from where one reaches 1 per μm to where all do, is 0.03 eV.", "Up to 11 eV, the mean ε₂, smoothed, has peaks of 0.26 at 4.4 eV, 2.3 at 7.5 eV, 5.7 at 8.3 eV and 1.2 at 10.1 eV.", "The shift exceeds the gap that it corrects, so the strength of the absorption near the edge is uncertain."]}, "run_times": {"this_property": ["HSE06 single point with band energies (12 atoms, 75 k-points, bands at 3 k-points): 36 s on 16 vCPUs (AMD EPYC).", "r²SCAN single point with independent-particle optics, 2 runs (12 atoms, 75 k-points): 6 s (1 k-point for the optics, 39 empty bands) and 63 s (63 empty bands) on 4 vCPUs (AMD EPYC).", "Together these used 14 vCPU-minutes."]}}